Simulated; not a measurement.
{"reaction": "[Ni(NH₃)₄(H₂O)₂]³⁺ + e⁻ ⇌ [Ni(NH₃)₄(H₂O)₂]²⁺", "what": "Reduction of Ni(III) with 4 × ammonia, at a net charge of +3, to Ni(II), with no proton", "ligand": {"name": "ammonia", "as_a_neutral_molecule": "NH₃", "SMILES_without_its_movable_protons,_and_with_its_donors_numbered": "[NH3:1]"}, "about": "An equilibrium in water at 25 °C and infinite dilution, of the sort that decides what wet etches, cleans and polishes dissolve and keep in solution. A complex here has one central atom, and is given in its lowest form found, with whatever number of bound waters that has. Ions and ligands are crossed to fill series, so many of these species would really precipitate, polymerise or react further, or form too slowly to be seen, and none of that is considered.", "series": ["Reduction of M(III) with 4 × ammonia, at a net charge of +3, to M(II), with no proton", "Reduction of Ni(III) with 4 × L, at a net charge of +3, to Ni(II), with no proton", "Reduction of Ni(III) with n × ammonia, at a net charge of +3, to Ni(II), with no proton", "Reduction of Ni(III) with 4 × ammonia, at a net charge of q, to Ni(II), with no proton"], "method": {"solvent": "There are two models of the water, both inside a continuum. The fuller one gives each solute 12 explicit outer waters, beyond any that are bound to its centre. The other has no outer waters. The continuum has no hydrogen bonds, and hydrates small or highly charged ions too weakly, so without outer waters a reaction that neutralises charge is often too favourable by many powers of ten.", "structures": "The learned potential OrbMol-v2, with a cheap continuum and corrections from DFT, searched the number of bound waters, the donors, the protons' places, the shape and the conformation. The lowest forms were then relaxed in B3LYP-D4 by PySCF, in C-PCM water with SMD's radii, with def2-SVP on H to F, def2-TZVP on heavier atoms (less the main groups' f functions), and diffuse functions on N, chalcogens and halogens. They were ranked by their free energy in ωB97M-V, the main method, less 8 kJ/mol for each bound water, which is our estimate of its gain from outer waters. The lowest was given outer waters, as were any close second and any likely form with one or two more bound waters, which may last only among outer ones. The lowest of those was then taken, by that method and the potential's vibrations, or by DFT's own where those were in doubt. It's used in every method. The model with no outer waters uses the form from which that cluster was begun, which needn't be its own lowest. Except under its clusters, a species is described below as it is with no outer waters.", "outer_waters": "The learned potential searched about 250 arrangements of the outer waters on that form, and B3LYP-D4 relaxed the whole of the likeliest cluster in which the solute keeps its protons and ligands. Its vibrations are from one-sided differences of DFT's forces, less the potential's estimate of their anharmonic error. A solute X has the chemical potential of X(H₂O)₁₂, less that of (H₂O)₁₂ at a twelfth of the liquid's concentration. One minimum so stands for the liquid's many arrangements. Bound waters may come off as it relaxes, which leaves more than 12 outer ones, and those further ones are subtracted at water's own chemical potential. The solute's conformation isn't searched again among the waters, so it may keep an inner hydrogen bond that they would really open. A free ligand, or an ion with only water's ligands, usually has the mean of two or three independent searches. Any CCSD(T) value with outer waters is ωB97M-V's, plus what CCSD(T) changes in the reaction without them, in which each proton is for this counted as H₃O⁺ less H₂O. There is none if a species has another form among the waters.", "free_energies": "All methods share the terms for nuclear motion: a rigid rotor with B3LYP-D4's unscaled harmonic vibrations, from differences of its forces, with Grimme's free-rotor entropy for modes under about 100 cm⁻¹. Small imaginary wavenumbers, which waters' nearly free turns often give, count as real. The terms include the spin's multiplicity and the symmetry number, which for a complex and its clusters is that of its donors on the nearest ideal polyhedron, halved if it's chiral and its ligand isn't. A linear complex has the whole molecule's, if that is larger. Other forms, conformers and orbital degeneracy aren't counted. Solutes are at 1 mol/L, and water is the pure liquid.", "energies": "Final energies are single points by PySCF, in the def2-TZVPD basis with density fitting, in SMD's continuum of water at 25 °C, with SMD18's radii for Br and I and at least 2 Å for each metal. Elements past Kr have def2's scalar-relativistic core potentials, and there is no other relativity, no spin–orbit coupling and no counterpoise correction. The second continuum is C-PCM, with 1.2 times the van der Waals radii (1.32 Å for H, and at least 2.4 Å for metals) and no surface tensions. The values in a vacuum are on the same structures. There most ions with two or more negative charges don't bind their last electrons, which only the basis holds in. Open shells are unrestricted. Several fillings of the centre's open shell were tried where its levels lie close. ", "water": "With outer waters, a water molecule's chemical potential is the step from (H₂O)₁₂ to (H₂O)₁₃, by the means of about 16 searches of each. Without them, it's that of one molecule in the continuum, at 55.34 mol/L.", "protons": "With outer waters, the proton's chemical potential is calculated, as the step from (H₂O)₁₂ to H⁺(H₂O)₁₂. Without them it isn't calculated: its hydration free energy is −1112.5 kJ/mol, which Tissandier and colleagues derived from measurements (as given by Kelly, Cramer and Truhlar, J. Phys. Chem. B 111, 408).", "electrons": "The electron is at the standard hydrogen electrode, with H₂ gas at 1 bar calculated in the same method.", "properties": "Charges, spins and Wiberg's bond orders are of ωB97M-V's orbitals in SMD, in intrinsic atomic orbitals that are built on the free atoms' Hartree–Fock orbitals. The frontier levels are that calculation's too, where the lowest empty one is often a diffuse state, and the dipole is about the centre of mass.", "tests": "Of 464 species that were searched again with twice the starts, 13 came out over 14 kJ/mol lower with outer waters, which is 2.5 powers of ten in a constant, and 13 as much higher. The largest fall was 25 kJ/mol. Of 925 searches of outer waters on ions that had several, 1 ended over 25 kJ/mol above their middle one, or the lower of two. Such a stray is left out, but wouldn't be noticed in a complex with a ligand, which nearly always has only one. In 189 reactions with no outer waters, ωB97M-V/def2-QZVPPD was 2.9 kJ/mol from the main method on average (4.2% of their free energies' mean size). In 189 reactions with no outer waters, ωB97M-V by Psi4 was 0.9 kJ/mol from the main method on average (1.3% of their free energies' mean size).", "runs": "The runs below include those on rival forms, whose warnings needn't apply to the forms that are used."}, "results": [{"model": "with 12 outer waters", "equation": "[Ni(NH₃)₄(H₂O)₂]³⁺ + e⁻ ⇌ [Ni(NH₃)₄(H₂O)₂]²⁺", "known_error": "Against 76 potentials that were measured, or follow from measured constants, ωB97M-V's values with 12 outer waters were 0.20 V off on average (34% of their mean size), with a mean error of +0.12. The other methods' average misses were: PBE0-D3(BJ) 0.19, r²SCAN-D4 0.31, CCSD(T) 0.08 (on 12). Between like-charged cases that differ only in the ion or the ligand, the 104 changes were off by 35% of their measured mean size, and 96% of the 83 of 0.2 V or more had the right sign. Within one oxidation state, the 46 changes were off by 14% of their measured mean size, and 100% of the 35 of 0.2 V or more had the right sign. The check of ωB97M-V, whose marks were 0.3 V, 50% and 85%, was passed. For the 11 with this case's charges, the mean error was +0.10, with a standard deviation of 0.11. For the 5 with this ligand, the mean error was +0.09, with a standard deviation of 0.03. Too few have this ion to give an error for those.", "scatter": "Independent searches of one solute's outer waters scatter by about 6 kJ/mol, which here is a standard deviation of about 0.08 in the value.", "standard potential against the hydrogen electrode, in V": {"ωB97M-V": 1.77, "PBE0-D3(BJ)": 1.67, "r²SCAN-D4": 1.11}, "agreement": "The 3 methods agree in sign, and span 0.66, or 37% of ωB97M-V's value. They share the structures and the model of the water, whose errors aren't in that spread."}, {"model": "with no outer waters", "equation": "[Ni(NH₃)₄(H₂O)₂]³⁺ + e⁻ ⇌ [Ni(NH₃)₄(H₂O)₂]²⁺", "known_error": "Against 76 potentials that were measured, or follow from measured constants, ωB97M-V's values with no outer waters were 0.47 V off on average (83% of their mean size), with a mean error of +0.43. The other methods' average misses were: PBE0-D3(BJ) 0.36, r²SCAN-D4 0.27, LC-ωPBE-D3(BJ) 0.44, CCSD(T) 0.29 (on 12). Between like-charged cases that differ only in the ion or the ligand, the 104 changes were off by 29% of their measured mean size, and 99% of the 83 of 0.2 V or more had the right sign. Within one oxidation state, the 46 changes were off by 18% of their measured mean size, and 100% of the 35 of 0.2 V or more had the right sign. The check of ωB97M-V, whose marks were 0.3 V, 50% and 85%, was missed. For the 11 with this case's charges, the mean error was +0.71, with a standard deviation of 0.29. For the 5 with this ligand, the mean error was +0.44, with a standard deviation of 0.12. Too few have this ion to give an error for those.", "standard potential against the hydrogen electrode, in V": {"ωB97M-V": 2.16, "PBE0-D3(BJ)": 1.88, "r²SCAN-D4": 1.35, "LC-ωPBE-D3(BJ)": 1.83}, "agreement": "The 4 methods agree in sign, and span 0.81, or 38% of ωB97M-V's value. They share the structures and the model of the water, whose errors aren't in that spread.", "in_another_continuum": {"ωB97M-V in C-PCM": 2.46}}], "free_energy's_parts_kJ_per_mol, with H₂ as the reductant": {"ωB97M-V energy in a vacuum": -104.2, "ωB97M-V SMD solvation": 1060.3, "the protons' cited hydration": -1112.5, "B3LYP-D4 nuclear motion, with spin and symmetry": -52.0, "total with no outer waters": -208.4, "ωB97M-V change to the model with outer waters": 38.0, "total with 12 outer waters": -170.4}, "species": [{"species": "[Ni(NH₃)₄(H₂O)₂]³⁺", "spin": "doublet", "spins_tried": ["doublet", "quartet"], "ωB97M-V_⟨S²⟩": 0.766, "coordination_number": 6, "shape": "octahedral", "opposite_each_other": ["H₂O and H₂O", "NH₃ and NH₃", "NH₃ and NH₃"], "bonds_to_the_centre": [{"donor": "NH₃", "B3LYP-D4_lengths_Å": [1.949, 1.95, 1.95, 1.95], "ωB97M-V_bond_orders": [0.4, 0.4, 0.4, 0.4]}, {"donor": "H₂O", "B3LYP-D4_lengths_Å": [2.185, 2.187], "ωB97M-V_bond_orders": [0.17, 0.16]}], "ωB97M-V_charges_e": {"Ni": 1.48, "NH₃, on average": 0.33, "H₂O, on average": 0.1}, "ωB97M-V_spin_on_the_centre": 0.95, "most_positive_proton": {"on": "O", "ωB97M-V_charge_e": 0.438, "B3LYP-D4_bond_length_Å": 0.972}, "ωB97M-V_levels_eV": {"highest filled": -11.712, "lowest empty": -2.386}, "ωB97M-V_dipole_D": 2.69, "ωB97M-V_SMD_solvation_energy_kJ_per_mol": -1889.0, "B3LYP-D4_zero_point_energy_kJ_per_mol": 551.7, "symmetry_number": 8, "searched": {"relaxations by the learned potential": 440, "constitutions ranked by DFT": 16, "forms that DFT began to relax": 15}, "other_forms": [{"form": "[Ni(NH₃)₄(H₂O)₂]³⁺", "spin": "quartet", "shape": "octahedral", "donors": {"NH₃": 4, "H₂O": 2}, "free_energy_above_it_with_no_outer_waters_kJ_per_mol": {"ωB97M-V": 120.7, "PBE0-D3(BJ)": 111.8, "r²SCAN-D4": 123.2, "LC-ωPBE-D3(BJ)": 131.2}}], "B3LYP-D4_harmonic_wavenumbers_cm⁻¹": "59 64 79 93 102 110 149 157 171 191 196 247 276 288 304 328 397 399 484 501 508 525 638 666 737 749 752 774 777 794 820 834 849 1277 1295 1299 1328 1564 1567 1571 1574 1576 1586 1592 1607 1612 1622 3426 3427 3429 3435 3539 3539 3541 3542 3543 3545 3545 3546 3737 3740 3809 3810", "B3LYP-D4_atoms_Å": "Ni 0.000 0.000 0.000; N -0.787 -1.456 -1.031; H -0.339 -2.356 -0.825; H -0.711 -1.310 -2.043; H -1.782 -1.533 -0.796; N 0.825 1.423 1.048; H 0.162 1.766 1.752; H 1.660 1.084 1.538; H 1.115 2.223 0.477; N 0.254 -1.242 1.480; H 1.073 -1.830 1.290; H 0.408 -0.771 2.378; H -0.560 -1.854 1.597; N -0.294 1.233 -1.482; H -0.471 2.190 -1.159; H 0.536 1.251 -2.084; H -1.097 0.961 -2.059; O -1.990 0.441 0.788; O 1.976 -0.565 -0.749; H 1.974 -0.956 -1.639; H -2.016 0.583 1.750; H 2.615 0.166 -0.802; H -2.419 1.227 0.409", "its_clusters_with_outer_waters": [{"hydrogen_bonds_given_to_the_outer_waters": 12, "hydrogen_bonds_taken_from_them": 2, "ωB97M-V_charge_on_them_e": 0.51, "B3LYP-D4_bonds_to_the_centre_Å": {"NH₃": [1.947, 1.95, 1.954, 1.957], "H₂O": [2.172, 2.206]}, "ωB97M-V_chemical_potential_less_that_with_no_outer_waters_kJ_per_mol": -22.4}], "the_first_cluster's_B3LYP-D4_atoms_Å": "Ni 0.000 0.000 0.000; N -0.986 -1.293 -1.071; H -0.564 -2.224 -1.037; H -1.030 -1.007 -2.062; H -1.942 -1.374 -0.717; N 0.996 1.332 1.031; H 0.353 1.911 1.578; H 1.663 0.905 1.678; H 1.523 1.947 0.395; N 0.431 -1.345 1.350; H 1.448 -1.497 1.377; H 0.141 -0.991 2.271; H -0.039 -2.251 1.206; N -0.451 1.397 -1.284; H -1.279 1.912 -0.957; H 0.332 2.062 -1.373; H -0.648 1.011 -2.218; O -1.837 0.373 1.164; O 1.854 -0.512 -1.008; H 1.829 -1.404 -1.448; H -1.596 0.432 2.126; H 2.196 0.102 -1.703; H -2.267 1.226 0.909; O -0.894 -0.134 -3.737; H -1.574 -0.224 -4.419; H -0.060 -0.497 -4.122; O -2.648 -2.049 4.233; H -3.422 -1.861 4.785; H -2.992 -2.096 3.311; O 2.084 2.885 -1.269; H 2.402 2.342 -2.021; H 2.176 3.808 -1.547; O -0.173 -4.479 -1.378; H -0.600 -4.316 -0.501; H -0.902 -4.659 -1.991; O 1.810 -2.874 -2.307; H 1.096 -3.486 -1.990; H 2.636 -3.379 -2.256; O -3.220 -2.004 1.526; H -4.111 -2.035 1.144; H -2.864 -1.107 1.325; O 3.495 -0.971 1.182; H 3.083 -0.776 0.311; H 4.116 -1.694 1.011; O -2.799 2.683 0.133; H -3.729 2.709 -0.143; H -2.660 3.500 0.637; O -1.201 -3.807 1.064; H -1.212 -4.451 1.788; H -2.006 -3.249 1.188; O -0.965 0.017 3.664; H -0.876 0.685 4.361; H -1.578 -0.677 4.017; O 2.831 0.941 -3.128; H 3.789 0.823 -3.217; H 2.426 0.269 -3.730; O 1.558 -1.119 -4.412; H 1.661 -1.854 -3.760; H 1.793 -1.485 -5.278"}, {"species": "[Ni(NH₃)₄(H₂O)₂]²⁺", "spin": "triplet", "spins_tried": ["triplet", "singlet"], "ωB97M-V_⟨S²⟩": 2.004, "coordination_number": 6, "shape": "octahedral", "opposite_each_other": ["H₂O and NH₃", "H₂O and NH₃", "NH₃ and NH₃"], "bonds_to_the_centre": [{"donor": "NH₃", "B3LYP-D4_lengths_Å": [2.108, 2.108, 2.112, 2.115], "ωB97M-V_bond_orders": [0.22, 0.22, 0.21, 0.21]}, {"donor": "H₂O", "B3LYP-D4_lengths_Å": [2.201, 2.202], "ωB97M-V_bond_orders": [0.12, 0.12]}], "ωB97M-V_charges_e": {"Ni": 1.33, "NH₃, on average": 0.13, "H₂O, on average": 0.08}, "ωB97M-V_spin_on_the_centre": 1.73, "most_positive_proton": {"on": "O", "ωB97M-V_charge_e": 0.427, "B3LYP-D4_bond_length_Å": 0.971}, "ωB97M-V_levels_eV": {"highest filled": -9.534, "lowest empty": 0.589}, "ωB97M-V_dipole_D": 3.49, "ωB97M-V_SMD_solvation_energy_kJ_per_mol": -828.6, "B3LYP-D4_zero_point_energy_kJ_per_mol": 529.1, "symmetry_number": 2, "searched": {"relaxations by the learned potential": 880, "constitutions ranked by DFT": 15, "forms that DFT began to relax": 17}, "other_forms": [{"form": "[Ni(NH₃)₄(H₂O)]²⁺", "spin": "triplet", "shape": "square pyramidal", "donors": {"NH₃": 4, "H₂O": 1}, "free_energy_above_it_with_no_outer_waters_kJ_per_mol": {"ωB97M-V": 16.4, "PBE0-D3(BJ)": 11.2, "r²SCAN-D4": 17.2, "LC-ωPBE-D3(BJ)": 9.1}}, {"form": "[Ni(NH₃)₄]²⁺", "spin": "singlet", "shape": "square planar", "donors": {"NH₃": 4}, "free_energy_above_it_with_no_outer_waters_kJ_per_mol": {"ωB97M-V": 52.1, "PBE0-D3(BJ)": 46.5, "r²SCAN-D4": 40.4, "LC-ωPBE-D3(BJ)": 19.1}}], "B3LYP-D4_harmonic_wavenumbers_cm⁻¹": "73i 41i 26 52 58 87 112 126 140 144 171 180 184 193 211 226 238 321 344 362 372 422 434 506 511 531 548 570 588 594 598 610 636 1192 1195 1198 1206 1581 1587 1589 1590 1591 1592 1593 1594 1595 1617 3452 3453 3454 3455 3566 3566 3566 3566 3567 3567 3568 3570 3755 3758 3831 3833", "B3LYP-D4_atoms_Å": "Ni 0.000 0.000 0.000; N -1.671 -1.291 -0.026; H -2.487 -0.831 -0.435; H -1.513 -2.143 -0.570; H -1.945 -1.594 0.912; N 1.659 1.302 -0.160; H 2.426 0.911 -0.713; H 2.052 1.528 0.757; H 1.412 2.193 -0.597; N -0.865 1.159 1.535; H -0.217 1.840 1.937; H -1.675 1.688 1.202; H -1.195 0.578 2.310; N 1.052 -1.245 1.337; H 0.436 -1.853 1.882; H 1.708 -1.857 0.846; H 1.602 -0.708 2.012; O 0.744 -1.106 -1.751; O -1.070 1.215 -1.491; H -0.858 2.162 -1.460; H 1.670 -0.937 -1.988; H -0.830 0.938 -2.390; H 0.685 -2.071 -1.664", "its_clusters_with_outer_waters": [{"hydrogen_bonds_given_to_the_outer_waters": 7, "hydrogen_bonds_taken_from_them": 2, "ωB97M-V_charge_on_them_e": 0.26, "B3LYP-D4_bonds_to_the_centre_Å": {"NH₃": [2.112, 2.117, 2.12, 2.123], "H₂O": [2.191, 2.198]}, "ωB97M-V_chemical_potential_less_that_with_no_outer_waters_kJ_per_mol": 8.5}], "the_first_cluster's_B3LYP-D4_atoms_Å": "Ni 0.000 0.000 0.000; N -1.941 -0.832 -0.002; H -2.635 -0.201 0.400; H -2.256 -1.036 -0.952; H -1.990 -1.711 0.523; N 1.970 0.745 -0.268; H 2.674 0.031 -0.073; H 2.174 1.552 0.327; H 2.126 1.048 -1.232; N -0.534 1.438 1.459; H 0.180 2.166 1.575; H -1.399 1.915 1.195; H -0.698 1.024 2.379; N 0.696 -1.361 1.468; H -0.054 -1.710 2.067; H 1.145 -2.183 1.060; H 1.387 -0.926 2.083; O 0.469 -1.436 -1.596; O -0.685 1.447 -1.496; H -0.152 2.274 -1.533; H 1.426 -1.674 -1.524; H -0.640 1.034 -2.394; H -0.003 -2.289 -1.430; O -0.735 -0.131 -3.724; H -1.696 -0.303 -3.589; H -0.275 -0.740 -3.104; O -0.660 -3.841 -0.991; H -1.210 -3.799 -0.161; H -1.145 -4.395 -1.620; O 3.019 -2.259 -1.042; H 2.690 -3.084 -0.613; H 3.587 -2.558 -1.767; O 1.707 3.531 1.161; H 1.404 3.755 0.253; H 2.038 4.362 1.533; O -1.857 -3.599 1.399; H -2.624 -4.187 1.585; H -1.106 -3.949 1.934; O 0.759 3.804 -1.454; H 0.195 4.573 -1.637; H 1.472 3.859 -2.111; O -4.029 -5.263 1.902; H -4.725 -4.833 2.424; H -4.479 -5.552 1.092; O 1.750 -4.419 0.150; H 0.902 -4.339 -0.355; H 2.118 -5.283 -0.090; O -3.428 1.808 -1.467; H -3.755 1.626 -0.560; H -2.446 1.766 -1.397; O 0.440 -4.581 2.619; H 1.000 -4.524 1.810; H 0.835 -3.953 3.241; O -3.477 -0.312 -3.221; H -3.553 0.411 -2.548; H -3.782 -1.113 -2.769; O -4.348 1.346 1.152; H -3.673 1.475 1.837; H -4.745 0.486 1.360"}], "run_times": ["a search by a learned potential (OrbMol-v2, with a cheap continuum), with single points and forces by B3LYP-D4 in C-PCM water in PySCF, 4 runs (23 to 26 atoms): 189 to 676 s each on 16 vCPUs (AMD EPYC, Intel Xeon).", "relaxation of the likeliest forms by B3LYP-D4 in C-PCM water, in PySCF, 5 runs (17 to 26 atoms): 164 to 2,245 s each on 8 vCPUs (AMD EPYC, Intel Xeon).", "a search by a learned potential (OrbMol-v2, with a cheap continuum), with single points by B3LYP-D4 in C-PCM water in PySCF (3 atoms): 18 s on 8 vCPUs (AMD EPYC).", "relaxation of the likeliest forms by B3LYP-D4 in C-PCM water, in PySCF (3 atoms): 17 s on 4 vCPUs (AMD EPYC).", "vibrations by B3LYP-D4 in C-PCM water, in PySCF, 2 runs (2 to 3 atoms): 5 to 7 s each on 4 vCPUs (AMD EPYC).", "def2-TZVPD single points in PySCF, in four functionals in SMD water, and in ωB97M-V also in C-PCM and a vacuum, 14 runs (2 to 26 atoms): 5 to 1,012 s each on 4 vCPUs (AMD EPYC, Intel Xeon).", "vibrations by B3LYP-D4 in C-PCM water, in PySCF, 5 runs (17 to 23 atoms): 168 to 643 s each on 16 vCPUs (AMD EPYC, Intel Xeon).", "a search of outer waters by a learned potential (OrbMol-v2, with a cheap continuum), 2 runs (59 atoms): 671 to 1,063 s each on 32 vCPUs (AMD EPYC, Intel Xeon).", "relaxation with outer waters by B3LYP-D4 in C-PCM water, in PySCF, 2 runs (59 atoms): 1,915 to 1,964 s each on 16 vCPUs (AMD EPYC).", "vibrations with outer waters by B3LYP-D4 in C-PCM water, in PySCF, 8 runs (59 atoms): 1,562 to 2,649 s each on 32 vCPUs (AMD EPYC).", "def2-TZVPD single points in PySCF, in three functionals in SMD water, 2 runs (59 atoms): 1,503 to 1,987 s each on 16 vCPUs (AMD EPYC, Intel Xeon).", "a search by a learned potential (OrbMol-v2, with a cheap continuum), with single points by B3LYP-D4 in C-PCM water in PySCF, 2 runs (20 to 23 atoms): 111 to 158 s each on 16 vCPUs (AMD EPYC).", "relaxation by B3LYP-D4 in C-PCM water, in PySCF (2 atoms): 17 s on 4 vCPUs (AMD EPYC)."]}